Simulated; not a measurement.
{"formula": "Sr2YbTaO6", "space_group": "P2_1/c", "property": "altermagnetism and spin splitting", "method": {"name": "r²SCAN", "program": "dft", "known_error": "Its classing of a given order agreed with a second analysis for all 137 antiferromagnets in our tests, so it is as sure as the calculated order and structure."}, "notes": ["These values belong to the calculated collinear order, which may well not be the real one, and another order would have others.", "The values leave out spin–orbit coupling.", "The remaining notes are on the crystal's structure and ground state.", "r²SCAN binds trivalent Yb too weakly, by about 0.6 eV for each Yb atom beyond its usual error, and divalent YbCl₂ by 0.4, in our tests against measurement. It also puts Yb's filled 4f levels too high, which narrows the gap of a compound of divalent Yb or closes it.", "Beside the open 4f shell of trivalent Ce, Eu or Yb, the gap in r²SCAN usually opens at the 4f levels, and was 4 to 8 times too narrow in our tests on five oxides.", "With spin–orbit coupling a gap in r²SCAN is usually too narrow, so it needn't be nearer the real one than the gap without.", "r²SCAN can choose the wrong magnetic order, or give one to a crystal that really has none."], "caution": "The crystal's structure or ground state is in some doubt; see the notes after the results.", "structure": {"cell": {"a": 5.789, "b": 5.831, "c": 10.049, "beta": 125.38}, "sites": [["Sr", "4e", 0.2427, 0.0326, 0.7499], ["Yb", "2a", 0, 0, 0], ["Ta", "2d", 0.5, 0, 0.5], ["O", "4e", 0.1897, 0.2025, 0.4618], ["O", "4e", 0.258, 0.7266, 0.4575], ["O", "4e", 0.3393, 0.0215, 0.2633]], "relaxed_in": "r²SCAN", "starting_structure": "a calculated one from the Materials Project"}, "values": {"is_altermagnet": false, "largest_spin_moment_within_a_sphere_μB": 0.94, "best_other_order_less_best_altermagnet_meV_per_magnetic_atom": -0.8}, "ground_state": {"method": "r²SCAN", "program": "dft", "energy_above_hull_meV_per_atom": 0, "magnetic_order": "antiferromagnetic", "kind_of_order_is_decided_in_this_method": false}, "notes_on_the_results": {"notes": ["In the calculated order, spins are opposed in 3/5 of the Yb–Yb pairs at 5.80 Å and in none at 5.83 Å. The real crystal's pattern can be another.", "It isn't an altermagnet, since a translation takes one spin's atoms to the other's, which makes the two spins' bands the same at every k-point. Of the orders that were searched, the best altermagnet lies 0.8 meV per Yb higher. That compares the best order of each sort on the structure and k-points of the search's rougher runs, and so leaves out what each gains by relaxing.", "The remaining notes are on the crystal's structure and ground state.", "Learned potentials relaxed some other structures of this formula and put them higher, and DFT didn't calculate them, so one may still be lower.", "The magnetic order is undecided, since the states that were compared may fill their orbitals differently.", "The ground state's band edges weren't searched for again with spin–orbit coupling, so its gap with that may be too wide."]}}